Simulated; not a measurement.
{"material": "amorphous Ta₀.₇Mg₀.₃O₂.₀₅ on GaN", "family": "amorphous insulators on GaN and silicon carbide", "design": {"channel": "GaN", "host": "Ta", "guest": "Mg", "share": 0.3, "nitrogen": 0}, "what": "one cell of amorphous Ta₀.₇Mg₀.₃O₂.₀₅", "formula": "Mg10Ta24O70", "method": "Quenched from the melt with the learned potential PET-MAD, which also gave the vibrations, and relaxed with its cell in r²SCAN (our DFT code). The gap with vibrations is from one snapshot, so its difference from the gap at rest is noisy. A gap is at Γ. It passes over one filled level for every 20 anions, and up to as many empty ones that are spread over fewer than ten atoms. The optical permittivity is from r²SCAN in VASP.", "check_against_measurements": {"summary": "Barriers for holes were compared with 18 photoemission values from three groups, mostly of simple oxides on GaN. A change of insulator within one group's values was 0.63 eV off, against 1.03 eV for predicting no change, but among the metal oxides alone it was hardly better than predicting no change. Barriers for electrons failed the same check (1.6 eV off, no better than no change), and oxynitrides, the interface's own dipole and the other properties are unchecked.", "properties": {"barrier for holes": {"bar": "missed, with an error in a change of 0.63 eV, where 0.5 was allowed and predicting no change gives 1.03", "least_change_taken_as_resolved": "0.65 eV"}}, "failed": {"barrier for electrons": "an error in a change of 1.63 eV, against a bar of 0.50 and 1.60 for predicting no change"}}, "known_limit": "Against 12 measured cases on GaN and SiC, ten of this method's conduction edges were within about 0.8 eV, as often high as low. MgO's was about 3 eV too low, and that of an oxide of Al and Ti 1.5 eV too high. So a change in the barrier for electrons between insulators was no better than predicting none.", "caveats": ["By our own rule, a cell is partly crystallised if its cations' strongest Bragg peak is over half a perfect crystal's. Glassy ones have 0.15 to 0.4 of it, and some lie between.", "The hybrid's gaps of these glasses can miss those of real films by about 2 eV either way. Silica's is 9.9 eV against a measured 8.9 (Afanas'ev and Stesmans, 2000), and MgO's barriers on GaN are 2.3 eV for holes and 0.1 for electrons, against a measured 1.2 and 2.8 (Supardan and colleagues, 2019)."], "quench_ps": 14.7, "partly_crystallised": false, "density_g_cm3": 6.607, "optical_permittivity_zz": 3.665, "gap_ev": {"r2scan": 4.148, "hse06": 5.247, "dielectric_dependent_pbe0": 6.234, "dielectric_dependent_pbe0_with_vibrations": 6.12}, "cations": {"Mg": {"anions_around": 4.9, "median_bond_angstrom": 2.044}, "Ta": {"anions_around": 5.667, "median_bond_angstrom": 1.95}}, "largest_force_left_ev_angstrom": 0.029, "structure_from_learned_potential": {"lattice_angstrom": [[11.331, 0.0, 0.0], [0.0, 11.331, 0.0], [0.0, 0.0, 11.331]], "sites_fractional": [["O", 0.232, 0.498, 0.415], ["O", 0.4262, 0.9444, 0.7109], ["Ta", 0.0221, 0.6936, 0.829], ["O", 0.0432, 0.8106, 0.9548], ["Mg", 0.5014, 0.7399, 0.2283], ["O", 0.4169, 0.2603, 0.8933], ["O", 0.2827, 0.6386, 0.651], ["O", 0.0119, 0.0758, 0.8857], ["Ta", 0.1183, 0.2547, 0.6636], ["O", 0.4694, 0.6839, 0.0609], ["O", 0.062, 0.404, 0.2891], ["O", 0.1419, 0.4205, 0.6261], ["Ta", 0.0317, 0.7267, 0.429], ["O", 0.635, 0.1071, 0.1341], ["O", 0.1781, 0.3253, 0.8305], ["Ta", 0.6222, 0.9862, 0.3957], ["Ta", 0.4933, 0.3486, 0.5604], ["O", 0.2441, 0.9244, 0.596], ["Ta", 0.3945, 0.1724, 0.3071], ["O", 0.3789, 0.4966, 0.9018], ["Ta", 0.0723, 0.419, 0.455], ["O", 0.8491, 0.9533, 0.7207], ["Mg", 0.2414, 0.4081, 0.2515], ["Mg", 0.5273, 0.486, 0.3243], ["O", 0.5551, 0.1312, 0.36], ["Ta", 0.5527, 0.7808, 0.9264], ["O", 0.8007, 0.265, 0.1226], ["O", 0.8001, 0.4751, 0.6962], ["O", 0.2548, 0.1564, 0.6895], ["O", 0.3948, 0.4991, 0.2047], ["O", 0.238, 0.923, 0.847], ["O", 0.6258, 0.6278, 0.2804], ["O", 0.8381, 0.7178, 0.4164], ["Mg", 0.1091, 0.0, 0.5147], ["O", 0.6353, 0.3801, 0.2448], ["O", 0.6041, 0.8797, 0.8013], ["Ta", 0.1644, 0.0807, 0.2117], ["Mg", 0.9338, 0.3966, 0.1669], ["O", 0.9665, 0.2905, 0.7356], ["O", 0.2317, 0.2313, 0.2584], ["O", 0.6988, 0.9102, 0.5318], ["Mg", 0.2532, 0.4949, 0.7491], ["Mg", 0.8367, 0.826, 0.598], ["O", 0.1133, 0.5577, 0.8402], ["Ta", 0.9029, 0.1827, 0.0176], ["O", 0.842, 0.0153, 0.0621], ["O", 0.405, 0.7546, 0.8404], ["Ta", 0.7836, 0.6683, 0.2679], ["O", 0.2156, 0.6437, 0.0846], ["O", 0.6837, 0.7219, 0.6611], ["O", 0.6127, 0.3312, 0.7099], ["O", 0.6963, 0.7011, 0.9193], ["Ta", 0.3496, 0.5602, 0.0585], ["Ta", 0.2698, 0.2736, 0.9569], ["O", 0.6008, 0.5415, 0.8055], ["O", 0.4775, 0.1855, 0.5966], ["O", 0.1906, 0.7337, 0.4517], ["O", 0.7857, 0.8027, 0.1711], ["O", 0.4958, 0.9618, 0.5092], ["Ta", 0.2998, 0.8047, 0.7107], ["O", 0.9816, 0.8731, 0.4968], ["O", 0.8671, 0.548, 0.2023], ["O", 0.4538, 0.2457, 0.165], ["Ta", 0.8906, 0.1039, 0.7385], ["Ta", 0.3628, 0.0621, 0.6005], ["O", 0.0155, 0.7706, 0.2688], ["O", 0.0109, 0.5747, 0.4887], ["O", 0.4025, 0.4046, 0.6934], ["O", 0.3302, 0.035, 0.2293], ["O", 0.9797, 0.3325, 0.0027], ["Ta", 0.7106, 0.9611, 0.1397], ["O", 0.5872, 0.8929, 0.0414], ["Mg", 0.1019, 0.7637, 0.1205], ["Mg", 0.9326, 0.93, 0.3216], ["O", 0.5771, 0.8893, 0.2741], ["Ta", 0.5673, 0.8536, 0.6379], ["O", 0.0275, 0.1371, 0.1303], ["Ta", 0.3336, 0.6238, 0.4802], ["O", 0.1294, 0.7718, 0.7324], ["O", 0.1118, 0.2549, 0.4939], ["O", 0.811, 0.1721, 0.8777], ["Ta", 0.757, 0.617, 0.7794], ["O", 0.892, 0.5774, 0.8842], ["O", 0.032, 0.0978, 0.6395], ["Ta", 0.5207, 0.3995, 0.8322], ["O", 0.7875, 0.178, 0.624], ["O", 0.4646, 0.5139, 0.493], ["O", 0.6011, 0.3644, 0.9816], ["O", 0.221, 0.1208, 0.0062], ["O", 0.6527, 0.3698, 0.495], ["O", 0.9044, 0.3703, 0.4928], ["O", 0.153, 0.9305, 0.1123], ["Mg", 0.9959, 0.4228, 0.8562], ["O", 0.4428, 0.7544, 0.5928], ["O", 0.3969, 0.6983, 0.3536], ["Ta", 0.6186, 0.2792, 0.1255], ["O", 0.2508, 0.3936, 0.0685], ["O", 0.0816, 0.0218, 0.3401], ["O", 0.775, 0.9994, 0.3096], ["Ta", 0.1294, 0.9744, 0.9485], ["O", 0.3089, 0.0984, 0.4482], ["O", 0.4158, 0.3147, 0.4095], ["Ta", 0.7811, 0.343, 0.5967], ["O", 0.8997, 0.7097, 0.7118]]}, "structure_after_r2scan": {"lattice_angstrom": [[11.162, -0.104, -0.155], [-0.104, 11.503, -0.113], [-0.155, -0.113, 11.173]], "sites_fractional": [["O", 0.2361, 0.5011, 0.4131], ["O", 0.4254, 0.9477, 0.7227], ["Ta", 0.0283, 0.6844, 0.8215], ["O", 0.0427, 0.8055, 0.9454], ["Mg", 0.505, 0.7711, 0.219], ["O", 0.4113, 0.2599, 0.8847], ["O", 0.2974, 0.6419, 0.6401], ["O", 0.0026, 0.0659, 0.882], ["Ta", 0.1129, 0.2481, 0.6603], ["O", 0.4558, 0.6852, 0.0586], ["O", 0.0619, 0.4021, 0.2879], ["O", 0.1542, 0.4091, 0.6241], ["Ta", 0.0364, 0.7183, 0.4315], ["O", 0.6271, 0.1151, 0.1465], ["O", 0.1607, 0.3108, 0.8338], ["Ta", 0.6433, 0.0082, 0.4175], ["Ta", 0.4877, 0.3568, 0.5404], ["O", 0.2465, 0.9291, 0.5956], ["Ta", 0.3975, 0.1637, 0.3054], ["O", 0.3719, 0.491, 0.9004], ["Ta", 0.0697, 0.4148, 0.4554], ["O", 0.8291, 0.9442, 0.7083], ["Mg", 0.2542, 0.3956, 0.2585], ["Mg", 0.5316, 0.5285, 0.3071], ["O", 0.556, 0.1436, 0.3746], ["Ta", 0.5533, 0.7775, 0.9343], ["O", 0.7973, 0.2672, 0.1238], ["O", 0.7991, 0.4787, 0.6938], ["O", 0.2492, 0.1541, 0.6882], ["O", 0.3928, 0.4961, 0.1992], ["O", 0.2351, 0.917, 0.8451], ["O", 0.6353, 0.6563, 0.2529], ["O", 0.8419, 0.6911, 0.4197], ["Mg", 0.1045, 0.9916, 0.5176], ["O", 0.6305, 0.3967, 0.2555], ["O", 0.608, 0.8878, 0.8242], ["Ta", 0.158, 0.0748, 0.2114], ["Mg", 0.9327, 0.4026, 0.1598], ["O", 0.9508, 0.2907, 0.7209], ["O", 0.2275, 0.2208, 0.2627], ["O", 0.6934, 0.8805, 0.5183], ["Mg", 0.2665, 0.502, 0.7405], ["Mg", 0.8312, 0.8044, 0.5899], ["O", 0.1179, 0.5496, 0.8265], ["Ta", 0.8948, 0.1816, 0.014], ["O", 0.8234, 0.0217, 0.0566], ["O", 0.4115, 0.7516, 0.832], ["Ta", 0.7995, 0.678, 0.2575], ["O", 0.2007, 0.6344, 0.076], ["O", 0.6789, 0.7248, 0.6783], ["O", 0.6373, 0.3198, 0.7359], ["O", 0.6982, 0.7012, 0.9312], ["Ta", 0.3401, 0.5568, 0.0545], ["Ta", 0.2658, 0.2668, 0.9565], ["O", 0.6048, 0.5352, 0.8139], ["O", 0.4613, 0.2102, 0.6078], ["O", 0.1996, 0.7383, 0.4423], ["O", 0.8076, 0.8351, 0.2012], ["O", 0.5412, 0.0107, 0.5619], ["Ta", 0.3021, 0.8088, 0.7049], ["O", 0.9793, 0.8622, 0.4948], ["O", 0.8672, 0.555, 0.1811], ["O", 0.449, 0.2467, 0.1659], ["Ta", 0.8784, 0.0916, 0.7297], ["Ta", 0.3719, 0.0672, 0.6095], ["O", 0.0109, 0.7487, 0.2673], ["O", 0.0253, 0.5715, 0.4998], ["O", 0.418, 0.4182, 0.6856], ["O", 0.3287, 0.0323, 0.2207], ["O", 0.9735, 0.3288, 0.9979], ["Ta", 0.7036, 0.9757, 0.1537], ["O", 0.5819, 0.877, 0.0719], ["Mg", 0.0955, 0.7574, 0.1157], ["Mg", 0.9275, 0.9228, 0.3171], ["O", 0.5762, 0.9162, 0.2979], ["Ta", 0.5745, 0.8638, 0.6529], ["O", 0.0213, 0.1316, 0.1267], ["Ta", 0.3394, 0.6284, 0.4686], ["O", 0.1327, 0.7627, 0.7196], ["O", 0.1014, 0.2491, 0.4891], ["O", 0.8044, 0.1661, 0.8684], ["Ta", 0.7551, 0.6141, 0.787], ["O", 0.8974, 0.5783, 0.8886], ["O", 0.0243, 0.0905, 0.6383], ["Ta", 0.5266, 0.389, 0.8298], ["O", 0.7803, 0.1632, 0.6074], ["O", 0.4742, 0.5206, 0.479], ["O", 0.5951, 0.3689, 0.994], ["O", 0.2185, 0.1144, 0.005], ["O", 0.6536, 0.3571, 0.5049], ["O", 0.9018, 0.3724, 0.4924], ["O", 0.1417, 0.9252, 0.111], ["Mg", 0.0002, 0.4181, 0.8534], ["O", 0.446, 0.779, 0.5808], ["O", 0.4103, 0.6949, 0.3389], ["Ta", 0.6162, 0.2903, 0.1371], ["O", 0.2436, 0.3841, 0.069], ["O", 0.0799, 0.0125, 0.3407], ["O", 0.7847, 0.0267, 0.3232], ["Ta", 0.1247, 0.9694, 0.9447], ["O", 0.3268, 0.0837, 0.4488], ["O", 0.393, 0.3155, 0.4021], ["Ta", 0.7887, 0.3352, 0.6081], ["O", 0.9003, 0.7013, 0.7088]]}, "run_times": ["r²SCAN and HSE06 on the channel's crystal in our DFT code (4 atoms): 11 s on 16 vCPUs (Intel Xeon).", "melt, quench and vibrations of the glass with PET-MAD, 6 runs (104 atoms): 2,149 to 2,491 s each on 4 vCPUs (AMD EPYC).", "r²SCAN relaxation of the glass in our DFT code, 6 runs (104 atoms): 191 to 600 s each on 16 vCPUs (AMD EPYC, Intel Xeon).", "levels of the glass in our DFT code, once with HSE06 and twice with dielectric-dependent PBE0, 6 runs (104 atoms): 211 to 455 s each on 16 vCPUs (AMD EPYC, Intel Xeon).", "melt and quench of the insulator on the channel with PET-MAD, 10 runs (290 atoms): 574 to 5,122 s each on 16 vCPUs (AMD EPYC, Intel Xeon).", "r²SCAN relaxation of the stack in our DFT code, 10 runs (380 atoms): 436 to 2,173 s each on 16 vCPUs (AMD EPYC, Intel Xeon)."]}